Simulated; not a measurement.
{"formula": "Pd5Pt4In4", "space_group": "I4/m", "property": "relaxed structure and formation energy", "method": {"name": "r²SCAN", "program": "our DFT code", "known_error": "On alloys and other crystals with few anions or none in our tests, it missed measured formation enthalpies by 0.05 eV per atom and volumes by 1.5% on average. Its competing phases and elements may have used any of our builds. Put on one zero, their energies agreed within 0.13 meV per atom in nine of ten, but about one magnetic run in fifty ended in another state."}, "notes": ["A learned potential took the relaxation's first steps, and DFT finished it. No distortion of lower symmetry was looked for, except any that an order of spins or orbitals brings, so the crystal may be unstable against one.", "The values with spin–orbit coupling rest on a further run, with no atom moved. All the others leave it out. In our tests on six compounds, our DFT code and VASP differed by 0.01 eV per atom on average in the coupling's effect on the formation energy.", "The hull is built from a list of measured and predicted phases of these elements, in the same method. Most of those were relaxed by a learned potential and then loosely by DFT, which in a few left the potential's cell as it was.", "In our tests the cohesive energies of 22 transition metals missed by 0.4 eV per atom on average, and a compound carries its elements' errors in proportion.", "The states at the Fermi level are averaged over about 0.1 eV.", "A label such as Pd1 counts that element's sites, in the structure's order.", "The formation energy is relative to fcc Pd (ferromagnetic in r²SCAN, unlike the real metal; the moments lower that metal by about 10 meV per Pd atom), fcc Pt and tetragonal In.", "Our list of phases has no other structure of this formula, so none was compared."], "values": {"formation_energy_eV_per_atom": -0.477, "energy_above_hull_meV_per_atom": 49, "cohesive_energy_eV_per_atom": 4.54, "band_gap_eV": 0.0, "states_at_fermi_level_per_eV_per_atom": 0.39, "unenhanced_sommerfeld_coefficient_mJ_per_K2_per_mol_of_atoms": 0.93, "density_g_per_cm3": 13.77, "volume_Å3_per_atom": 16.43, "magnetic_order": "none", "formation_energy_with_spin_orbit_eV_per_atom": -0.459, "band_gap_with_spin_orbit_eV": 0.0, "states_at_fermi_level_with_spin_orbit_per_eV_per_atom": 0.41, "dimensions_of_bonding": 3, "is_polar": false, "nearest_neighbours_Å": {"Pd–In": 2.71, "Pt–In": 2.77}, "neighbours": {"Pd1": "4 In at 2.71 Å and 8 Pd at 2.90 Å [cuboctahedron]", "Pd2": "5 In (2 at 2.77, 1 at 2.80 and 2 at 2.86 Å), 3 Pt (1 at 2.83 and 2 at 2.90 Å) and 4 Pd (2 at 2.89 and 2 at 2.90 Å) [cuboctahedron]", "Pt": "4 In (1 at 2.77, 2 at 2.79 and 1 at 3.01 Å), 3 Pd (1 at 2.83 and 2 at 2.90 Å) and 5 Pt (1 at 2.85 and 4 at 2.88 Å) [cuboctahedron]", "In": "6 Pd at 2.71 to 2.86 Å, 4 Pt (1 at 2.77, 2 at 2.79 and 1 at 3.01 Å) and 2 In at 3.17 Å [cuboctahedron]"}, "lowest_mixture_of_other_formulas": [{"formula": "Pd3In", "space_group": "I4/mmm", "share_of_atoms": 0.513, "formation_energy_eV_per_atom": -0.503, "structure_is_from": "the Materials Project"}, {"formula": "Pt3In2", "space_group": "P6_3/mmc", "share_of_atoms": 0.385, "formation_energy_eV_per_atom": -0.583, "structure_is_from": "the Materials Project"}, {"formula": "Pt3In", "space_group": "Pm-3m", "share_of_atoms": 0.103, "formation_energy_eV_per_atom": -0.433, "structure_is_from": "the Materials Project"}], "energy_above_that_mixture_meV_per_atom": 49}, "structure": {"cell": {"a": 10.198, "c": 4.109}, "sites": [["Pd", "2a", 0, 0, 0], ["Pd", "8h", 0.3083, 0.4423, 0], ["Pt", "8h", 0.0864, 0.6096, 0], ["In", "8h", 0.1333, 0.2303, 0]], "relaxed_in": "r²SCAN", "before_relaxation": {"source": "a calculated one from the Alexandria database", "space_group": "I4/m", "cell": {"a": 10.314, "c": 4.13}, "sites": [["Pd", "2a", 0, 0, 0], ["Pd", "8h", 0.3075, 0.4426, 0], ["Pt", "8h", 0.0857, 0.6086, 0], ["In", "8h", 0.1333, 0.2301, 0]]}}, "notes_on_the_results": {"notes": ["No lower state came from starting with parallel spins."]}, "run_times": {"relaxation_and_ground_state": ["The learned potential PET-MAD, first guess at the structure, which DFT may not use (13 atoms): 10 s on 4 vCPUs (AMD EPYC).", "Our DFT code, r²SCAN single point, 4 runs (13 atoms): from 9 s (160 k-points, light settings) to 23 s (48 k-points, spin-polarised) on 4 vCPUs, summing to 70 s.", "Our DFT code, r²SCAN single point (13 atoms, 648 k-points): 30 s on 16 vCPUs (Intel Xeon).", "Our DFT code, r²SCAN relaxation, 2 runs (13 atoms): 12 s (180 k-points, 5 steps) and 21 s (648 k-points, 4 steps) on 16 vCPUs (AMD EPYC).", "Our DFT code, r²SCAN single point with band energies (13 atoms, 320 k-points, bands at 166 k-points): 20 s on 16 vCPUs (Intel Xeon).", "Our DFT code, r²SCAN single point with density of states (13 atoms, 81 k-points, 648-point k-mesh for the density of states): 10 s on 16 vCPUs (AMD EPYC).", "Our DFT code, r²SCAN+SOC single point with density of states (13 atoms, 81 k-points, 648-point k-mesh for the density of states): 33 s on 16 vCPUs (AMD EPYC).", "Together these used 39 vCPU-minutes."]}}